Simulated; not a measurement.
{"formula": "SrGaGe", "space_group": "P-6m2", "property": "optical response and colour of a metal", "method": {"name": "r²SCAN", "program": "dft", "known_error": "In our tests on 21 metals, its reflectance near 633 nm missed the measured one by 4 percentage points in the median, but by 19 to 28 in copper, TiN and AuAl₂, and in an earlier test by 38 in VN."}, "notes": ["The spectrum is that of independent particles, without local fields or spin–orbit coupling. The free electrons' damping isn't calculated, but taken as 0.1 eV. The transitions between bands are smeared by 0.1 eV, and their lifetimes, which would smooth peaks and dips, are left out.", "A reflectance is a flat surface's at normal incidence, and the colour is that of its mirror reflection in daylight. They and ε are means over polarisations. The film is free-standing and has that mean ε, and the sunlight is AM1.5G. The sphere is far smaller than the wavelength, and a value for a range is a mean over photon energy. The dip is the lowest clear local minimum from 390 to 750 nm, and its place is only rough.", "The lowest plasmon is taken as the first energy at which ε₁ rises through zero with an ε₂ under 2, or under 5 if that zero is sharp. The strongest peak of energy loss can lie far higher. Over 8 eV ε₁ often grazes zero, so the plasmon can be many eV wide, and another zero could have counted. Its energy hasn't been tested against measurement."], "caution": "The crystal's structure or ground state is in some doubt; see the notes after the results.", "values": {"unscreened_plasma_energy_of_free_electrons_eV": 4.47, "least_unscreened_plasma_energy_over_polarisations_eV": 3.14, "polarisation_of_plasmon_and_onset": "across c", "lowest_plasmon_eV": 12.72, "interband_onset_eV": 0.34, "reflectance_percent": {"450 nm": 45, "550 nm": 38, "633 nm": 30, "650 nm": 30}, "permittivity_at_633_nm": {"ε1": 6.5, "ε2": 8.1}, "dip_in_reflectance": {"wavelength_nm": 640, "reflectance_percent": 30}, "interband_ε2": {"0.5 eV": 2.5, "0.75 eV": 10, "1 eV": 20, "1.25 eV": 8.0, "1.5 eV": 7.4, "2 eV": 7.8, "3 eV": 10, "5 eV": 6.4}, "colour_CIELAB": {"L*": 68, "a*": -8, "b*": -8, "C*": 12}, "sunlight_absorbed_by_an_opaque_piece_percent": 54, "daylight_through_a_10_nm_film_percent": 35, "width_of_hyperbolic_range_eV": 0.1, "absorption_of_a_small_sphere_in_water_um2_per_um3": {"400 to 700 nm": 13, "700 to 1350 nm": 13}, "mean_interband_ε2_from_800_to_2500_nm": 11}, "structure": {"cell": {"a": 4.265, "c": 4.714}, "sites": [["Sr", "1a", 0, 0, 0], ["Ga", "1d", "1/3", "2/3", 0.5], ["Ge", "1f", "2/3", "1/3", 0.5]], "relaxed_in": "r²SCAN", "starting_structure": "a calculated one from the Alexandria database"}, "ground_state": {"method": "r²SCAN", "program": "dft", "energy_above_hull_meV_per_atom": 20, "magnetic_order": "none"}, "notes_on_the_results": {"notes": ["The free electrons' plasma energy is 4.47 eV (5.0 across c and 3.1 along c). The plasmon is given for light polarised across c, where the crystal conducts best. That polarisation's ε₁ first rises through zero at 1.29 eV, but with an ε₂ of 8.4 that is too damped to count as a plasmon. The lowest zero that is sharp, or has little loss, is the plasmon at 12.72 eV.", "Up to 8 eV, the mean ε₂ of the transitions between bands has local peaks of 24 at 0.9 eV, 18 at 2.5 eV and 14 at 3.5 eV. For light polarised across c, the ε₂ of the transitions between bands first reaches 1 at 0.34 eV. A clear window, in which it stays under 1 just above the plasmon, is looked for only where the plasmon lies under 5 eV.", "At 633 nm, by axis, ε is 8.4 + 11i across c and 2.8 + 2.5i along c. Depending on the polarisation, it reflects 38% across c and 13% along c, a contrast of 24 points by the unrounded values.", "Between 0.5 and 5 eV, a small sphere of it in water absorbs with its most prominent peak at 1.59 eV, where its cross-section for each volume is 18 μm² per μm³ and ε is −2.2 + 4.1i for the polarisation that absorbs most. By 5 eV that cross-section has risen further, to 71. The sphere's plasmon needs ε₁ near −3.5 and a small ε₂.", "From 0.63 eV to 0.73 eV the crystal is hyperbolic: ε₁ is negative for one polarisation and positive for another, and in both larger in size than ε₂. The loss matters least at 0.68 eV, where ε is −30 + 9.6i across c and 16 + 12i along c. Its lower end is set by the positive ε₁, and just beyond it ε is 6.8 + 7.3i along c. Its upper end is set by the positive ε₁, and just beyond it ε is 20 + 22i along c.", "The remaining notes are on the crystal's structure and ground state.", "The crystal lies 20 meV per atom above another structure of this formula, one from the Materials Project in space group P6_3/mmc."]}, "run_times": {"this_property": ["r²SCAN single point with independent-particle optics (3 atoms, 900 k-points, 46 bands, k·p interpolation between the k-points): 20 s on 4 vCPUs (Intel Xeon)."]}}